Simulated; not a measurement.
{"formula": "MnFe2Pd9", "space_group": "P4/mmm", "property": "magnetocrystalline anisotropy and orbital moments", "method": {"name": "r²SCAN with spin–orbit coupling, in the projected form, by second variation, summed by tetrahedra", "program": "dft", "known_error": "On 20 ferromagnetic metals in our tests, given their measured structures and orders, it had the measured easy direction for 16 and the anisotropy constant within a factor of two for 10, but another order can reverse its sign. r²SCAN has no unique form for spins that can tilt. On 60 random magnets with small cells, in the DFT code but with smearing, older PAW data and coarser k-meshes, the spin–orbit part in its multicollinear form, which we trust less, differed from the projected form's by a median of 21%, and had the other sign for 6. In the projected form, second variation came within 10% of self-consistent runs for 56 of the 58 of those that had both."}, "notes": ["The anisotropy is for 0 K, and includes the dipolar energy. We haven't tested the orbital moments against measurements.", "An element's sites are numbered as they come in the structure.", "The remaining notes are on the crystal's structure and ground state.", "r²SCAN puts the magnetic metals Cr, Fe and Co too low in energy beside many of their compounds, so one that has been made can seem unstable, most of all where that element is among its competing phases.", "r²SCAN can give a metal moments that are too large, or that the real one lacks, and can choose the wrong order."], "caution": "Some of these results are doubtful; see the notes after them.", "structure": {"cell": {"a": 3.871, "c": 11.627}, "sites": [["Mn", "1a", 0, 0, 0], ["Fe", "2g", 0, 0, 0.3327], ["Pd", "1c", 0.5, 0.5, 0], ["Pd", "2e", 0, 0.5, 0.5], ["Pd", "2h", 0.5, 0.5, 0.3353], ["Pd", "4i", 0, 0.5, 0.1708]], "relaxed_in": "r²SCAN", "starting_structure": "a calculated one from the Alexandria database"}, "values": {"anisotropy_constant_MJ_per_m3": -0.0091, "anisotropy_energy_meV_per_magnetic_atom": -0.0033, "easy_plane_at_right_angles_to": "c", "direction_is_clear_of_the_k_point_error": false, "spin_magnetisation_T": 0.92, "orbital_moments_μB": {"spins along c": {"Mn": 0.013, "Fe": 0.062, "Pd1": 0.019, "Pd2": 0.034, "Pd3": 0.036, "Pd4": 0.029}, "spins along a": {"Mn": 0.013, "Fe": 0.061, "Pd1": 0.022, "Pd2": 0.036, "Pd3": 0.033, "Pd4": 0.028}}}, "ground_state": {"method": "r²SCAN", "program": "dft", "energy_above_hull_meV_per_atom": 1, "magnetic_order": "ferromagnetic"}, "notes_on_the_results": {"notes": ["Spin–orbit coupling is added to the collinear state by second variation. In r²SCAN the spin moments within atomic spheres are Mn 4.14, Fe 3.56, Pd1 0.28, Pd2 0.36, Pd3 0.34, Pd4 0.31 μB. The magnetic atoms are taken to be those of Mn and Fe.", "The spins come out lying in the plane at right angles to c. Along c they cost 0.0033 meV per magnetic atom more, so K = −0.009 MJ/m³, to within about 0.055 from the k-points and how they are summed. K is too near its error, so which direction is easier isn't settled.", "In meV per magnetic atom, the energy along a less that along c is made of +0.0026 from spin–orbit coupling in second variation with smearing, −0.0055 from removing the smearing and −0.0003 from the dipolar fields between the atoms (without a sample's shape). Half the change in each element's spin–orbit energy is Mn +0.0031, Fe +0.0064, Pd −0.0048. That splits what two elements cause together equally between them, and would add up to the first part if second order were exact. Here the shares add up to +0.0048, which is far from it, so they are at best a rough guide to which element causes the anisotropy.", "Orbital moments are means over a site's atoms, projected on orthogonalised (Löwdin) atomic orbitals, in second variation, and positive where parallel to the atom's spin.", "The anisotropy field 2|K|/M would be 0.0248 T, but no field, magnetic hardness or energy product is given as a value, since K's sign isn't settled.", "The elements' parts nearly cancel, so second variation may be far off a self-consistent result.", "The dipolar part is summed over the spin density of the run without spin–orbit coupling. It leaves out each atom's field on itself, taking an atom to be all the points that lie nearest to it.", "In its projected form, r²SCAN sees the spin density only along the direction that is being tested, so a tilt of the spins away from that direction has no exchange field.", "By the DFT code's own check, second variation's spin–orbit part may be off even in sign, through terms of higher order in the coupling or too coarse a k-mesh.", "The finest k-mesh has 2,304 points. The directions' energies are summed on it by tetrahedra, which have no smearing but converge more slowly with the k-mesh. The density, the spin and orbital moments and the elements' shares have a Gaussian smearing of 0.1 eV. The PAW data and the cutoff, of 561 eV, are the defaults of the DFT code."]}, "run_times": {"this_property": ["r²SCAN single point (12 atoms, 288 k-points, spin-polarised): 20 s on 8 vCPUs (Intel Xeon).", "NumPy and SciPy, dipolar sum over the spin density: 5 s on 8 vCPUs (Intel Xeon).", "r²SCAN single point with force-theorem magnetic anisotropy, continued from the converged state (12 atoms, 288 k-points, 2,304-point k-mesh for the non-self-consistent bands, spin-polarised): 2.7 min on 8 vCPUs (Intel Xeon).", "Together these used 25 vCPU-minutes."]}}